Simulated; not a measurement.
{"formula": "Ca2NiMnO6", "space_group": "P312", "property": "electronic permittivity and Born charges", "method": {"name": "HSE06 perturbation theory, with the ions held, on the structure from r²SCAN+U (U = 2.4 eV on Ni and 1.7 eV on Mn), in its magnetic order", "program": "dft", "known_error": "In our tests of HSE06 on 15 magnetic insulators, beside four in which it gave no value or didn't finish, the electronic permittivity was typically 6% from the measured one, and no crystal's mean error was much over 10%, except in two compounds of Eu, whose values were 20 and 51% too high."}, "notes": ["The indices and the reflectance, at normal incidence, hold well below the gap and above the vibrations, and the polarisability is by Clausius and Mossotti's relation. A single permittivity is a mean over directions, and the single index and the reflectance follow from the mean electronic permittivity. The principal indices are listed lowest first, and the birefringence is their spread.", "Tensors have x along a and y in the plane of a and b, and a Born tensor is that of the atom at its site's listed position, with a row for each direction of the field. An element's sites are numbered in the structure's order.", "The structure's stability wasn't tested in HSE06.", "The remaining notes are on the crystal's structure and ground state.", "In our tests on oxides, the gap in r²SCAN with a U missed measured ones by 0.5 eV on average, and was about as often too wide as too narrow.", "r²SCAN+U can choose the wrong magnetic order, or give one to a crystal that really has none."], "caution": "The crystal's structure or ground state is in some doubt; see the notes after the results.", "structure": {"cell": {"a": 5.423, "c": 4.88}, "sites": [["Ca", "1a", 0, 0, 0], ["Ca", "1d", "1/3", "2/3", 0.5], ["Ni", "1e", "2/3", "1/3", 0], ["Mn", "1f", "2/3", "1/3", 0.5], ["O", "6l", 0.4012, 0.0679, 0.2479]], "relaxed_in": "r²SCAN+U (U = 2.4 eV on Ni and 1.7 eV on Mn)", "starting_structure": "a calculated one from the Alexandria database"}, "values": {"electronic_permittivity": 4.53, "refractive_index": 2.13, "principal_refractive_indices": [1.89, 1.89, 2.54], "birefringence": 0.649, "reflectance_below_the_gap": 0.13, "electronic_polarisability_Å3_per_formula_unit": 16.0, "electronic_permittivity_tensor": [[3.57, 0, 0], [0, 3.57, 0], [0, 0, 6.45]], "born_charges_e": [{"site": "Ca1", "mean": 2.53, "tensor": [[2.87, 0, 0], [0, 2.87, 0], [0, 0, 1.85]]}, {"site": "Ca2", "mean": 2.71, "tensor": [[2.86, 0, 0], [0, 2.86, 0], [0, 0, 2.41]]}, {"site": "Ni", "mean": 2.37, "tensor": [[1.37, 0, 0], [0, 1.37, 0], [0, 0, 4.36]]}, {"site": "Mn", "mean": 3.82, "tensor": [[1.99, 0, 0], [0, 1.99, 0], [0, 0, 7.47]]}, {"site": "O", "mean": -1.9, "tensor": [[-1.17, -0.59, -0.19], [-0.56, -1.85, 0.12], [-0.28, 0.23, -2.68]]}]}, "ground_state": {"method": "r²SCAN+U", "program": "dft", "energy_above_hull_meV_per_atom": 23, "magnetic_order": "ferromagnetic", "kind_of_order_is_decided_in_this_method": false}, "notes_on_the_results": {"notes": ["The remaining notes are on the crystal's structure and ground state.", "The magnetic order is undecided, since the lowest states are too close to rank with confidence.", "The gap depends on the order: in r²SCAN+U and on the same k-points, another state, with opposed spins and no net moment, has a gap that is 0.05 eV wider."]}, "run_times": {"this_property": ["HSE06 single point (10 atoms, 4×4×4 k-mesh, spin-polarised): 31 s on 16 vCPUs (AMD EPYC).", "HSE06 DFPT permittivity and Born charges with their ground state (10 atoms, 4×4×4 k-mesh, further k-points of its own for the field's response, spin-polarised): 3.8 min on 16 vCPUs (AMD EPYC).", "Together these used 69 vCPU-minutes."]}}